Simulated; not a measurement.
{"formula": "CrCoNi2", "space_group": "I-4m2", "property": "magnetocrystalline anisotropy and orbital moments", "method": {"name": "r²SCAN with spin–orbit coupling, in the projected form, by second variation, summed by tetrahedra", "program": "dft", "known_error": "On 20 ferromagnetic metals in our tests, given their measured structures and orders, it had the measured easy direction for 16 and the anisotropy constant within a factor of two for 10, but another order can reverse its sign. r²SCAN has no unique form for spins that can tilt. On 60 random magnets with small cells, in the DFT code but with smearing, older PAW data and coarser k-meshes, the spin–orbit part in its multicollinear form, which we trust less, differed from the projected form's by a median of 21%, and had the other sign for 6. In the projected form, second variation came within 10% of self-consistent runs for 56 of the 58 of those that had both."}, "notes": ["In the calculated order, spins are opposed in all of the Co–Cr pairs at 2.51 Å and in none of the Co–Co pairs at 3.50 Å. The real crystal's pattern can be another.", "The anisotropy is for 0 K, and includes the dipolar energy. We haven't tested the orbital moments against measurements.", "An element's sites are numbered as they come in the structure.", "The remaining notes are on the crystal's structure and ground state.", "r²SCAN puts the magnetic metals Cr, Fe and Co too low in energy beside many of their compounds, so one that has been made can seem unstable, most of all where that element is among its competing phases.", "r²SCAN can give a metal moments that are too large, or that the real one lacks, and can choose the wrong order."], "structure": {"cell": {"a": 3.505, "c": 7.169}, "sites": [["Cr", "2a", 0, 0, 0], ["Co", "2c", 0, 0.5, 0.25], ["Ni", "2b", 0, 0, 0.5], ["Ni", "2d", 0, 0.5, 0.75]], "relaxed_in": "r²SCAN", "starting_structure": "a calculated one from the Alexandria database"}, "values": {"anisotropy_constant_MJ_per_m3": 0.31, "anisotropy_energy_meV_per_magnetic_atom": 0.042, "easy_axis": "c", "direction_is_clear_of_the_k_point_error": true, "spin_magnetisation_T": 0.16, "orbital_moments_μB": {"spins along c": {"Cr": 0.003, "Co": 0.082, "Ni1": 0.026, "Ni2": 0.03}, "spins along a": {"Cr": -0.001, "Co": 0.067, "Ni1": 0.027, "Ni2": 0.027}}}, "ground_state": {"method": "r²SCAN", "program": "dft", "energy_above_hull_meV_per_atom": 110, "magnetic_order": "ferrimagnetic"}, "notes_on_the_results": {"notes": ["Spin–orbit coupling is added to the collinear state by second variation. In r²SCAN the spin moments within atomic spheres are Cr 2.48, Co −1.61, Ni1 −0.31, Ni2 −0.30 μB. The magnetic atoms are taken to be those of Cr and Co.", "The easy axis is c. Spins at right angles to it, along a, cost 0.042 meV per magnetic atom more, so K = 0.306 MJ/m³, to within about 0.041 from the k-points and how they are summed.", "In meV per magnetic atom, the energy along a less that along c is made of +0.055 from spin–orbit coupling in second variation with smearing, +0.011 from removing the smearing and −0.024 from the dipolar fields between the atoms (without a sample's shape). Half the change in each element's spin–orbit energy is Cr −0.041, Co +0.087, Ni +0.008. That splits what two elements cause together equally between them, and would add up to the first part if second order were exact.", "Orbital moments are means over a site's atoms, projected on orthogonalised (Löwdin) atomic orbitals, in second variation, and positive where parallel to the atom's spin.", "The anisotropy field 2|K|/M would be 4.7 T and the hardness 3.80, but no field, magnetic hardness or energy product is given as a value where μ₀M is under 0.2 T.", "The dipolar part is summed over the spin density of the run without spin–orbit coupling. It leaves out each atom's field on itself, taking an atom to be all the points that lie nearest to it.", "In its projected form, r²SCAN sees the spin density only along the direction that is being tested, so a tilt of the spins away from that direction has no exchange field.", "The finest k-mesh has 23,328 points. The directions' energies are summed on it by tetrahedra, which have no smearing but converge more slowly with the k-mesh. The density, the spin and orbital moments and the elements' shares have a Gaussian smearing of 0.1 eV. The PAW data and the cutoff, of 561 eV, are the defaults of the DFT code."]}, "run_times": {"this_property": ["r²SCAN single point (4 atoms, 864 k-points, spin-polarised): 16 s on 4 vCPUs (Intel Xeon).", "NumPy and SciPy, dipolar sum over the spin density: 2 s on 4 vCPUs (Intel Xeon).", "r²SCAN single point with force-theorem magnetic anisotropy, continued from the converged state, 2 runs (4 atoms, 864 k-points, spin-polarised): 99 s (6,912-point k-mesh for the non-self-consistent bands) and 4.2 min (23,328-point k-mesh for the non-self-consistent bands) on 4 vCPUs (Intel Xeon).", "Together these used 25 vCPU-minutes."]}}